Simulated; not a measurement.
{"formula": "Rb6Mn2CrCl12", "space_group": "I4/mmm", "property": "relaxed structure and formation energy", "method": {"name": "r²SCAN+U+rVV10 (U = 1.7 eV on Mn and 1 eV on Cr)", "program": "dft", "known_error": "On oxides and halides with a U in our tests, it missed measured formation enthalpies by 0.03 eV per atom and volumes by 2% on average. Its competing phases and elements may have used any of our builds. Put on one zero, their energies agreed within 0.13 meV per atom in nine of ten, but about one magnetic run in fifty ended in another state."}, "notes": ["A learned potential took the relaxation's first steps, and DFT finished it. No distortion of lower symmetry was looked for, except any that an order of spins or orbitals brings, so the crystal may be unstable against one.", "The hull is built from a list of measured and predicted phases of these elements, in the same method. Most of those were relaxed by a learned potential and then loosely by DFT, which in a few left the potential's cell as it was.", "The energies of the metals with a U, and of O₂, F₂ and Cl₂, each have a shift that is fitted to measured formation enthalpies.", "The states at the Fermi level are averaged over about 0.1 eV.", "A label such as Rb1 counts that element's sites, in the structure's order.", "The formation energy is relative to bcc Rb, Mn's fitted energy, Cr's fitted energy and Cl₂'s fitted energy.", "Our list of phases has no other structure of this formula, so none was compared.", "The relaxed crystal is itself among the listed phases, one from the Materials Project.", "r²SCAN+U+rVV10 can choose the wrong magnetic order, or give one to a crystal that really has none."], "caution": "Some of these results are doubtful; see the notes after them.", "values": {"formation_energy_eV_per_atom": -1.98, "energy_above_hull_meV_per_atom": 7, "band_gap_eV": 0.0, "states_at_fermi_level_per_eV_per_atom": 0.04, "unenhanced_sommerfeld_coefficient_mJ_per_K2_per_mol_of_atoms": 0.08, "density_g_per_cm3": 3.03, "volume_Å3_per_atom": 28.68, "magnetic_order": "ferromagnetic", "kind_of_order_is_decided_in_this_method": false, "net_moment_μB_per_formula_unit": 14.0, "dimensions_of_bonding": 3, "is_polar": false, "nearest_neighbours_Å": {"Cr–Cl": 2.45, "Mn–Cl": 2.5, "Rb–Cl": 3.23}, "neighbours": {"Rb1 and Rb2": "9 Cl at 3.23 to 3.55 Å", "Rb3": "9 Cl (1 at 3.23, 4 at 3.34 and 4 at 3.55 Å)", "Mn": "6 Cl (4 at 2.50 and 2 at 2.54 Å) [MnCl₆ octahedron]", "Cr": "6 Cl (2 at 2.45 and 4 at 2.50 Å) [CrCl₆ octahedron]", "Cl1": "2 Cr at 2.50 Å (180° apart) and 4 Rb at 3.34 Å", "Cl2": "1 Cr at 2.45 Å and 5 Rb (1 at 3.24 and 4 at 3.55 Å)", "Cl3 and Cl4": "1 Mn at 2.54 Å and 5 Rb at 3.23 to 3.55 Å", "Cl5": "2 Mn at 2.50 Å (180° apart) and 4 Rb at 3.39 Å"}, "lowest_mixture_of_other_formulas": [{"formula": "Rb2MnCl4", "space_group": "I4/mmm", "share_of_atoms": 0.667, "formation_energy_eV_per_atom": -2.027, "structure_is_from": "the Materials Project"}, {"formula": "Rb2CrCl4", "space_group": "Cmce", "share_of_atoms": 0.333, "formation_energy_eV_per_atom": -1.907, "structure_is_from": "the Materials Project"}], "energy_above_that_mixture_meV_per_atom": 7}, "structure": {"cell": {"a": 5.008, "c": 48.024}, "sites": [["Rb", "4e", 0, 0, 0.1184], ["Rb", "4e", 0, 0, 0.2137], ["Rb", "4e", 0, 0, 0.454], ["Mn", "4e", 0, 0, 0.3339], ["Cr", "2a", 0, 0, 0], ["Cl", "4c", 0, 0.5, 0], ["Cl", "4e", 0, 0, 0.0509], ["Cl", "4e", 0, 0, 0.281], ["Cl", "4e", 0, 0, 0.3867], ["Cl", "8g", 0, 0.5, 0.1661]], "relaxed_in": "r²SCAN+U+rVV10 (U = 1.7 eV on Mn and 1 eV on Cr)", "before_relaxation": {"source": "a calculated one from the Materials Project", "space_group": "I4/mmm", "cell": {"a": 5.098, "c": 48.734}, "sites": [["Rb", "4e", 0, 0, 0.119], ["Rb", "4e", 0, 0, 0.214], ["Rb", "4e", 0, 0, 0.4535], ["Mn", "4e", 0, 0, 0.3333], ["Cr", "2a", 0, 0, 0], ["Cl", "4c", 0, 0.5, 0], ["Cl", "4e", 0, 0, 0.0502], ["Cl", "4e", 0, 0, 0.2817], ["Cl", "4e", 0, 0, 0.3851], ["Cl", "8g", 0, 0.5, 0.1666]]}}, "notes_on_the_results": {"notes": ["Another state ties with parallel spins, which are shown by convention.", "Through its 6 Cl, Mn shares corners with 4 Mn (Mn–Cl–Mn 180°). Through its 6 Cl, Cr shares corners with 4 Cr (Cr–Cl–Cr 180°). That count leaves out Rb.", "The magnetic order is undecided, since the lowest states are too close to rank with confidence.", "The gap depends on the order: in r²SCAN+U+rVV10 and on the same k-points, another state, with opposed spins and no net moment, has a gap of 1.20 eV.", "The Cr ions lie on a symmetry axis and, by a rough count from the net moment, may have their d level partly filled, and no run started from a Jahn–Teller distortion that alternates from ion to ion. So r²SCAN+U+rVV10 could have missed a gap that needs such a distortion, or an order of the orbitals or charges.", "Occupations of the d shells' natural orbitals, out of 1 for each spin, with U = 1 eV on Cr and 1.7 eV on Mn: Mn, majority 1.00 × 3, 0.99 × 2 and minority 0.10, 0.09, 0.03 × 3; Cr, majority 0.99 × 3, 0.80, 0.48 and minority 0.14, 0.11, 0.05 × 2, 0.04.", "The electrons with a U may settle in several states, and this is the lowest that a search found in this cell.", "Its Fermi level lies about 0.8 eV below a gap of about 0.6 eV, with 1 hole between them for every 21 atoms.", "The crystal comes out as a metal with its U, which suits insulators: a U favours moments, and an order of charges or orbitals that would open a gap can be missed."]}, "run_times": {"relaxation_and_ground_state": ["The learned potential PET-OMat, first guess at the structure, which DFT may not use (21 atoms): 11 s on 4 vCPUs (AMD EPYC).", "r²SCAN+U+rVV10 single point, 4 runs (21 atoms, 25 k-points, spin-polarised): from 21 s to 33 s on 4 vCPUs, summing to 1.7 min.", "r²SCAN+U+rVV10 single point, 13 runs (spin-polarised): from 9 s (21 atoms, 49 k-points, light settings) to 81 s (42 atoms, 100 k-points) on 16 vCPUs, summing to 6.4 min.", "r²SCAN+U+rVV10 search for the lowest filling of the orbitals, 2 runs (21 atoms, 9 k-points, spin-polarised, light settings): 43 to 66 s each on 4 vCPUs.", "r²SCAN+U+rVV10 relaxation, 2 runs (spin-polarised): 29 s (21 atoms, 81 k-points, 6 steps) and 39 s (42 atoms, 24 k-points, 5 steps) on 16 vCPUs (Intel Xeon).", "r²SCAN+U+rVV10 single point with band energies, 2 runs (21 atoms, 200 k-points, spin-polarised): 47 s (bands at 14 k-points) and 61 s (bands at 60 k-points) on 16 vCPUs (Intel Xeon).", "Together these used 2.7 vCPU-hours."]}}